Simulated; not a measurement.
{"formula": "BiNiSe", "space_group": "P3m1", "property": "Bader charges", "method": {"name": "r²SCAN+rVV10, with Bader's analysis of the density", "program": "our DFT code", "known_error": "In our tests on over 100 crystals, our DFT code's and VASP's mean charges of an element differed by 0.01 e in the median, and by about 0.3 e at most, in perchlorates, where our DFT code's match a calculation with all the electrons."}, "notes": ["A Bader charge is not an oxidation state: in a salt it's usually smaller, and in an alloy it also counts how the atoms share the space.", "Our own script averages the atoms' charges, and gives any maximum of the density on a bond between two like atoms of a non-metal or metalloid to those atoms.", "Electrons between the atoms, as in an electride, count as an atom's unless the density has a maximum there.", "The values leave out spin–orbit coupling."], "structure": {"cell": {"a": 3.758, "c": 5.088}, "sites": [["Bi", "1a", 0, 0, 0], ["Ni", "1b", "1/3", "2/3", 0.2969], ["Se", "1c", "2/3", "1/3", 0.4909]], "relaxed_in": "r²SCAN+rVV10", "starting_structure": "a calculated one from the Alexandria database"}, "values": {"mean_charges_e": {"Bi": 0.51, "Ni": 0.04, "Se": -0.55}, "mean_basin_volumes_Å3": {"Bi": 25.9, "Ni": 12.7, "Se": 23.5}}, "ground_state": {"method": "r²SCAN+rVV10", "program": "our DFT code", "energy_above_hull_meV_per_atom": 37, "magnetic_order": "none"}, "notes_on_the_results": {"notes": ["The remaining notes are on the crystal's structure and ground state.", "The crystal lies 37 meV per atom above another structure of this formula, one from the Materials Project in space group P2_13."]}, "run_times": {"this_property": ["Our DFT code, r²SCAN+rVV10 single point with Bader charges (3 atoms, 3,900 k-points): 34 s on 4 vCPUs (Intel Xeon)."]}}